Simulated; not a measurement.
{"formula": "ZnInGaO4", "space_group": "R3m", "property": "point defect", "of": {"defect": "Li on Zn's site"}, "method": {"name": "DD-RSH-CAM supercell at one k-point, with the atoms relaxed from where r²SCAN left them after a search in PBEsol, and corrected for its size, with r²SCAN's changes of energy in a larger supercell of 175 atoms", "program": "VASP 6.6.1, with our DFT code for the band gap and the permittivities, and pydefect 0.10.1 for the correction", "known_error": "Four deep acceptors' levels were 0.4 to 1.2 eV deeper than measured; those tests had no larger supercell and no relaxation in the hybrid."}, "notes": ["Charges from +3 to −1 were calculated, in a supercell of 63 atoms whose images lie 9.9 Å apart. There, at one mean-value k-point, away from Γ, VASP relaxed 19 defect structures with PBEsol, and then, with r²SCAN, the best at each charge that the defect held. A relaxation stops, often at its first step in the second functional, once it is predicted to gain under 4 meV more in the first or 8 meV in the second, and that gain is counted. One that runs out of steps may have up to 50 meV left. The size correction (after Kumagai and Oba) uses a static permittivity of 9.4 to 13.0 by axis.", "Each charge's spin was chosen in PBEsol, at a k-point that splits degenerate levels, so a higher one may be the true one. Only the nearest neighbours are listed, so longer bonds may be left out.", "The remaining notes are on the crystal's structure and ground state.", "The gap of an oxide of Zn, Cd, In or tetravalent Sn in r²SCAN is often half the real one."], "caution": "Some of these results are doubtful; see the notes after them.", "structure": {"cell": {"a": 3.311, "c": 25.764}, "sites": [["Zn", "3a", 0, 0, 0], ["In", "3a", 0, 0, 0.2157], ["Ga", "3a", 0, 0, 0.4316], ["O", "3a", 0, 0, 0.0977], ["O", "3a", 0, 0, 0.3553], ["O", "3a", 0, 0, 0.5074], ["O", "3a", 0, 0, 0.9235]], "relaxed_in": "r²SCAN", "starting_structure": "a calculated one from the Materials Project"}, "values": {"host_band_gap_eV": 4.47, "stable_charges": null, "transition_levels": [{"charges": "+3/+2", "above_valence_band_eV": 0.65, "below_conduction_band_eV": 3.82}, {"charges": "+2/0", "above_valence_band_eV": null, "below_conduction_band_eV": null}, {"charges": "0/-1", "above_valence_band_eV": 1.95, "below_conduction_band_eV": 2.52}], "capture_of_a_carrier": {"charge_before": 0, "captures": "electron", "zero_phonon_line_eV": 2.52, "relaxation_energy_eV": 1.54, "mean_phonon_energy_meV": 46, "huang_rhys_factor": 33.6, "classical_barrier_to_nonradiative_capture_eV": 0.16, "emission_peak_if_radiative_eV": 0.98, "emission_width_at_300_K_eV": 0.74}}, "ground_state": {"method": "r²SCAN", "program": "our DFT code", "energy_above_hull_meV_per_atom": 22, "magnetic_order": "none"}, "notes_on_the_results": {"notes": ["VASP then relaxed the perfect cell and six of the defect's structures in DD-RSH-CAM, on the same lattice. The perfect cell's atoms moved by up to 0.02 Å, which gained 0.05 eV, and the defect's structures were given the same moves beforehand. The valence-band top is the perfect cell's highest level, moved by r²SCAN's step from its k-point to the true top. The gap of 4.47 eV is DD-RSH-CAM's by our DFT code on r²SCAN's structure, plus the 0.05 eV by which relaxing widened it at the cell's k-point. DD-RSH-CAM's share of exact exchange falls from 100% at short range to 24% at long range, which is the inverse of the crystal's electronic permittivity, and is half way between at 0.3 Å.", "The study in r²SCAN has these doubts. The closed shell at a charge of +1 came out unstable beside a stable open one, from whose structure it wasn't started. So a lower form or spin of it may have been missed, and its energy and levels aren't settled. By this method a hole also traps itself in the perfect crystal, by perhaps 0.25 eV, so no more than the rest of its depth binds it to the defect. The hybrid started only from its structures, so a level beside a charge of +1 isn't settled here either.", "With r²SCAN, VASP also relaxed the states that are stable or nearly so in a larger supercell, of 175 atoms whose images lie 12.8 Å apart, and corrected them likewise. That changed their energies by −0.18 eV at +2, −0.10 eV at +1, +0.03 eV at 0 and −0.02 eV at −1. DD-RSH-CAM wasn't run in that cell, and its energies at those charges are given the same changes.", "As the Fermi level rises through the gap, the defect's charge seems to go from +3 to +2, then 0, then −1. (+3/+2) lies 0.65 eV above the valence-band top and 3.82 eV below the conduction-band bottom. (+2/0) isn't settled, and came out 1.86 eV above the valence-band top and 2.61 eV below the conduction-band bottom. It takes more than one electron at once (negative U), and there the charge +1 lies 0.15 eV higher. (0/−1) lies 1.95 eV above the valence-band top and 2.52 eV below the conduction-band bottom.", "Counting from the valence-band top, the study from r²SCAN's energies, in HSE06's gap of 3.0 eV, has (+2/0) unsettled at 0.55 eV; (0/−1) at 0.81 eV. That puts (0/−1) 2.20 eV below HSE06's conduction-band bottom. That study's energy at a charge of 0 isn't plain r²SCAN's, whose self-interaction tends to spread a carrier. The trapped hole's energy is taken from its orbital, as calculated in the same structure without that carrier. Not all of that study's levels are settled.", "At a charge of −1, it has 4 O at 2.02 Å, where Zn had 4 O at 2.00 Å. At a charge of 0, with one unpaired electron and 88% of the atoms' spin on one O, it has 3 O at 1.93 Å, where Zn had 4 O at 2.00 Å, and lies 0.3 Å off the site. At a charge of +2, with one unpaired electron and 96% of the atoms' spin on two O, it has 5 O at 1.87 to 1.99 Å, where Zn had 4 O at 2.00 Å, and lies 0.5 Å off the site, and one O atom has moved 1.2 Å off its site. At a charge of +3, with two unpaired electrons and 90% of the atoms' spin on three O, it has 5 O at 1.79 to 2.02 Å, where Zn had 4 O at 2.00 Å, and lies 0.5 Å off the site, and 2 O atoms have moved 0.8 to 1.1 Å off their sites.", "The defect's own relaxation in DD-RSH-CAM gained 1.05 eV at +3, 0.18 eV at +2, 0.21 eV at +1, 0.17 eV at 0 and 0.02 eV at −1. With self-interaction taken out, the study in r²SCAN traps a hole 0.81 eV from the valence-band top, at a charge of 0. Methods can differ by half an eV or more on such a carrier, even on one structure.", "At a charge of 0 the defect can capture an electron from the conduction-band bottom, which frees 2.52 eV. The atoms then move, by 3.3 amu^½ Å in mass-weighted distance, and give 1.54 eV to phonons, so the emission peaks at 0.98 eV. Of that relaxation, 0.31 eV is the correction for the cell's size, mostly for the ions' polarisation beyond it. The motion and its forces are only those within the cell. By the forces that set off that motion, the phonons' mean energy is 46 meV, and so the Huang–Rhys factor is 34. That makes the band 0.62 eV wide at half its height in the cold, and 0.74 eV at 300 K. The two states' parabolas cross 0.16 eV up, which is the classical barrier to capture without light. Any error in DD-RSH-CAM's gap passes into these energies. Stiff modes rule the phonons' mean energy, so the Huang–Rhys factor is a lower bound. This hybrid's light wasn't checked against measurement.", "The larger supercell lowers the level (+3/+2) by 0.18 eV, or 4% of the gap. That move may be false, since the charge +3 wasn't run there and got no change. In our tests on nine oxides of Zn, Cd or main-group metals, DD-RSH-CAM's gap was always wider than the measured one, by 0.7 eV on average. So this gap may be too wide, and levels may lie nearer one edge or both than is given."]}, "run_times": {"this_property": ["Our DFT code, r²SCAN DFPT permittivity and Born charges with their ground state (7 atoms, 256 k-points, 256-point k-mesh for the density and further k-points of its own for the field's response): 12 s on 16 vCPUs (AMD EPYC).", "Our DFT code, RPA@r²SCAN dielectric matrix at one q-point with its ground state (7 atoms, 16 k-points, 732 empty bands, 150 eV screening cutoff): 9 s on 4 vCPUs (AMD EPYC).", "Our DFT code, DD-RSH-CAM single point (7 atoms, 121 k-points): 15 s on 16 vCPUs (AMD EPYC).", "Our DFT code, DD-RSH-CAM's screened stand-in single point with band energies (7 atoms, 121 k-points, bands at 3 k-points): 36 s on 16 vCPUs (AMD EPYC).", "Our DFT code, r²SCAN single point (7 atoms, 121 k-points): 4 s on 4 vCPUs (AMD EPYC).", "Our DFT code, HSE06 single point with band energies (7 atoms, 121 k-points, bands at 3 k-points): 31 s on 16 vCPUs (AMD EPYC).", "Our DFT code, r²SCAN single point with band energies (7 atoms, 432 k-points, bands at 4 k-points): 5 s on 4 vCPUs (AMD EPYC).", "Our DFT code, r²SCAN DFPT Γ-point phonons, permittivity and Born charges with their ground state (7 atoms, 256 k-points, 256-point k-mesh for the density and further k-points of its own for the field's response): 15 s on 16 vCPUs (AMD EPYC).", "pydefect, finite-size charge corrections, 35 runs: 1 to 4 s each on 4 vCPUs (AMD EPYC), summing to 78 s.", "Its runs, timed or not, include those on the perfect crystal, and the semilocal search for the defect's structures."]}}